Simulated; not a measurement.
{"formula": "RuAsP", "space_group": "Pmn2_1", "property": "point defect", "of": {"defect": "Ru vacancy"}, "method": {"name": "r²SCAN supercell at one k-point, searched from several starting structures in PBEsol, corrected for its size, and set against HSE06's band edges", "program": "VASP 6.6.1, with our DFT code for the band edges and the permittivity, and pydefect 0.10.1 for the correction"}, "notes": ["Charges from +2 to −2 were calculated, in a supercell of 48 atoms whose images lie 10.0 Å apart. There, at one mean-value k-point, away from Γ, VASP relaxed 14 defect structures with PBEsol, and then, with r²SCAN, the best at each charge that the defect held. A relaxation stops, often at its first step in the second functional, once it is predicted to gain under 4 meV more in the first or 8 meV in the second, and that gain is counted. One that runs out of steps may have up to 50 meV left. The size correction (after Kumagai and Oba) uses a static permittivity of 28 to 34 by axis.", "Two or more of the vacancy's holes can bond the anions around it in many ways, and the search began from few of those. In our tests on cations' vacancies a wider one lowered some states by over 1 eV, and changed the stable charges of 25 of 38, mostly by adding a positive one low in the gap. So at the charges that hold that many holes the energy may be too high, and a stable charge or a level may be missing or wrong."], "caution": "Some of these results are doubtful; see the notes after them.", "structure": {"cell": {"a": 2.946, "b": 6.063, "c": 5.273}, "sites": [["Ru", "2a", 0, 0.236, 0], ["As", "2a", 0, 0.6229, 0.1542], ["P", "2a", 0, 0.8838, 0.8204]], "relaxed_in": "r²SCAN", "starting_structure": "a calculated one from the Open Quantum Materials Database"}, "values": {"host_band_gap_eV": 1.0, "stable_charges": [0, -1], "further_charges_may_be_stable": true, "transition_levels": [{"charges": "0/-1", "above_valence_band_eV": 0.76, "below_conduction_band_eV": 0.24}], "formation_energy_with_fermi_level_at_valence_band_top_eV": {"0": 3.02, "-1": 3.77, "-2": 4.78}, "formation_energy_with_fermi_level_in_mid_gap_eV": 3.02, "growth_for_these_energies": {"favours_the_defect": "most", "chemical_potentials_from_elements_at_0_K_eV": {"Ru": -1.35}, "in_equilibrium_with": ["the phases into which the crystal would decompose, in its place", "elemental As", "solid RuAs₂ from the Materials Project"]}, "opposite_growth": {"chemical_potentials_from_elements_at_0_K_eV": {"Ru": -0.46}, "in_equilibrium_with": ["the phases into which the crystal would decompose, in its place", "solid RuP₂ from the Materials Project", "solid RuP from the Materials Project"], "adds_to_formation_energy_eV": 0.9}, "unpaired_electrons": {"0": 0, "-1": 1}, "capture_of_a_carrier": {"charge_before": -1, "captures": "hole", "zero_phonon_line_eV": 0.75, "relaxation_energy_eV": 0.11, "mean_phonon_energy_meV": null, "huang_rhys_factor": null, "classical_barrier_to_nonradiative_capture_eV": null, "emission_peak_if_radiative_eV": 0.65, "emission_width_at_300_K_eV": 0.18}}, "ground_state": {"method": "r²SCAN", "program": "our DFT code", "energy_above_hull_meV_per_atom": 6, "magnetic_order": "none"}, "notes_on_the_results": {"notes": ["Aligned by the mean electrostatic potential, HSE06's valence-band top lies 0.41 eV below r²SCAN's, and its conduction-band bottom 0.10 eV above r²SCAN's, whose gap is 0.49 eV with the supercell's settings. Unless it is said below, a deep level stays put while those edges move, so its depth changes by that edge's shift.", "No positive state was found to be stable in the gap (though the crossing (+1/0) lies only 0.13 eV inside the valence band).", "At a charge of 0, its 3 nearest P (at first 2.35 Å away) move by up to 0.1 Å outwards and 0.1 Å inwards, and its 3 nearest As (at first 2.49 Å away) move by up to 0.1 Å outwards and 0.2 Å inwards. At a charge of −1, with one unpaired electron and 65% of the atoms' spin on one P, three Ru and one As, its 3 nearest P (at first 2.35 Å away) move by up to 0.1 Å outwards and 0.2 Å inwards, and its 3 nearest As (at first 2.49 Å away) move by up to 0.1 Å outwards and 0.2 Å inwards.", "At a charge of +2 it or the atoms near it can rearrange, but the best such structure that was found misses being stable by 0.23 eV where it comes nearest: its 3 nearest P (at first 2.35 Å away) move by up to 0.3 Å outwards and 0.2 Å inwards, and its 3 nearest As (at first 2.49 Å away) move by up to 0.6 Å outwards and 0.1 Å inwards.", "These energies put the crystal 6 meV per atom above its competing phases of other formulas, which is within the functional's error, so it is taken as level with them, which narrows the chemical potentials' range or fixes them.", "At a charge of −1 the defect can capture a hole from the valence-band top, which frees 0.75 eV. The atoms then move, by 1.2 amu^½ Å in mass-weighted distance, and give 0.11 eV to phonons, so the emission peaks at 0.65 eV. Of that relaxation, 0.03 eV is the correction for the cell's size, mostly for the ions' polarisation beyond it. The motion and its forces are only those within the cell. They relax too little within the cell for the phonons' energy to be told from noise, but by a classical estimate the band is 0.18 eV wide at half its height at 300 K. As it came, that energy is 35 meV, for a Huang–Rhys factor of 3.2, which is only for information. The two states' parabolas cross 0.95 eV up, which is the classical barrier to capture without light. Any error in HSE06's gap passes into these energies. With so little relaxation the barrier can't be told from noise either. In our tests in GaN, this method's emission peaks were 0.15 to 0.9 eV too low.", "These numbers aren't settled, and are only for information. With the Fermi level at the valence-band top, the formation energy came out at 3.25 eV at a charge of +2 and 3.15 eV at +1.", "The remaining notes are on the crystal's structure and ground state.", "In r²SCAN, a gap as narrow as this crystal's is often half the real one, or less."], "on_the_method": {"known_error": "This sort of defect wasn't checked systematically, but donors' levels deeper than 0.1 eV were 0.4 eV from measured ones on average, and anion vacancies' 0.6 eV; formation energies were 0.5 eV off for Schottky and Frenkel pairs, nearly all in halides, and a like calculation of neutral oxygen vacancies was 0.8 eV off."}}, "run_times": {"this_property": ["Our DFT code, r²SCAN single point (6 atoms, 108 k-points): 7 s on 4 vCPUs (Intel Xeon).", "Our DFT code, HSE06 single point with band energies (6 atoms, 225 k-points, bands at 7 k-points): 1.9 min on 16 vCPUs (Intel Xeon).", "Our DFT code, r²SCAN single point with band energies (6 atoms, 250 k-points, bands at 4 k-points): 13 s on 4 vCPUs (Intel Xeon).", "Our DFT code, r²SCAN DFPT Γ-point phonons, permittivity and Born charges with their ground state (6 atoms, 240 k-points, further k-points of its own for the field's response): 24 s on 16 vCPUs (AMD EPYC).", "pydefect, finite-size charge corrections, 16 runs: 2 to 3 s each on 4 vCPUs (AMD EPYC), summing to 38 s.", "Its runs, timed or not, include those on the perfect crystal, and any on an element, but not those behind its hull of competing phases."]}}